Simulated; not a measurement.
{"formula": "Ag3InGa2Se6", "space_group": "I-4", "property": "surface energy and band edges", "of": {"face": "(1 0 3)", "terminations": ["2 Se, with Se at 0.14 Å and 3 Ga at 0.61 Å beneath it as cut", "3 Ag, with 2 Se at 0.55 Å beneath it as cut"]}, "method": {"name": "r²SCAN+rVV10 on a slab, with HSE06 for the band edges that are marked so", "program": "dft", "known_error": "In our tests on ten faces, ionisation energies were on average 0.4 eV off in HSE06 and 0.8 in r²SCAN, and up to 1.1 and 1.7 too low (MgO), and seven faces' affinities 0.3 and 0.4 eV off on average, and up to 0.9 and 1.2; the surface energy is untested."}, "notes": ["The cut breaks 7.8 Ag–Se (2.62 to 2.65 Å) and 2.6 Ga–Se (2.41 to 2.42 Å) bonds per nm², for the two new faces together.", "The slab's two sides differ, so its energy and stress are their means, and any pair of numbers is in the order of the terminations.", "The slab is bare and stoichiometric. A learned potential (PET-OMat) chose its cut and starting positions, from which r²SCAN+rVV10 relaxed it, with its middle held. A reconstruction may have been missed.", "The remaining notes are on the crystal's structure and ground state.", "r²SCAN+rVV10 puts Cu's and Ag's filled d levels too high, so such a compound's gap is typically 0.6 to 1.1 eV too narrow, and can close."], "caution": "Some of these results are doubtful; see the notes after them.", "values": {"mean_surface_energy_J_per_m2": 0.48, "ionisation_energy_eV": [5.72, 5.53], "electron_affinity_eV": [5.03, 4.85], "ionisation_energy_hse06_eV": [6.06, 5.85], "electron_affinity_hse06_eV": [4.8, 4.58], "mean_tensile_surface_stress_averaged_over_directions_N_per_m": 0.1, "outer_atoms_move_out_from_slab_middle_A": [{"Se": -0.15}, {"Ag": -0.92}]}, "structure": {"cell": {"a": 6.027, "c": 33.686}, "sites": [["Ag", "2a", 0, 0, 0], ["Ag", "2c", 0, 0.5, 0.25], ["Ag", "4e", 0, 0, 0.3364], ["Ag", "4f", 0, 0.5, 0.5798], ["In", "4e", 0, 0, 0.166], ["Ga", "2b", 0, 0, 0.5], ["Ga", "2d", 0, 0.5, 0.75], ["Ga", "4f", 0, 0.5, 0.0804], ["Se", "8g", 0.2189, 0.2512, 0.46], ["Se", "8g", 0.229, 0.2606, 0.1204], ["Se", "8g", 0.2341, 0.2666, 0.7904]], "relaxed_in": "r²SCAN+rVV10", "starting_structure": "a calculated one from the Materials Project", "slab": {"atoms": 72, "thickness_A": 15.9, "surface_cell": {"a": 6.03, "b": 19.35, "gamma": 99.0}}}, "ground_state": {"method": "r²SCAN+rVV10", "program": "dft", "energy_above_hull_meV_per_atom": 1, "magnetic_order": "none"}, "notes_on_the_results": {"notes": ["Relaxing forms new Ag–Ag bonds of 2.85 Å.", "It moves Ag atoms by up to 1.1 Å, so the values are of a face that has rearranged, and may no longer end as it was cut.", "Another cut of this face gives 0.48 J/m², as the mean of its two sides."]}, "run_times": {"this_property": ["The learned potential PET-OMat, first guess at the structure, which DFT may not use (24 atoms): 14 s on 4 vCPUs (AMD EPYC).", "The learned potential PET-OMat, screening and relaxations of candidate slabs, 4 runs: from 55 s (at most 128 atoms, 1 face) to 6.1 min (at most 128 atoms, 12 faces) on 16 vCPUs, summing to 12 min.", "r²SCAN+rVV10 single point, 18 runs (cell with vacuum): from 24 s (48 atoms, 3 k-points) to 11 min (120 atoms, 10 k-points) on 16 vCPUs, summing to 74 min.", "r²SCAN+rVV10 single point, 4 runs: from 1.8 min (24 atoms, 64 k-points) to 6.2 min (48 atoms, 10 k-points, cell with vacuum) on 4 vCPUs, summing to 15 min.", "r²SCAN+rVV10 single point (48 atoms, 10 k-points, cell with vacuum): 5 s on one H100 GPU.", "r²SCAN+rVV10 relaxation in a fixed cell (48 atoms, 8 k-points, cell with vacuum, 5 steps): 90 s on 16 vCPUs (AMD EPYC).", "r²SCAN+rVV10 relaxation in a fixed cell (48 atoms, 8 k-points, cell with vacuum, 5 steps): 6 s on one H100 GPU.", "r²SCAN+rVV10 relaxation in a fixed cell, 8 runs (cell with vacuum): from 3.3 min (72 atoms, 6 k-points, 6 steps) to 14 min (120 atoms, 6 k-points, 6 steps) on 16 vCPUs (Intel Xeon), summing to 59 min.", "r²SCAN+rVV10 single point with band energies, 6 runs: from 38 s (24 atoms, 49 k-points, bands at 1 k-point) to 21 min (120 atoms, 8 k-points, bands at 17 k-points, cell with vacuum) on 16 vCPUs (Intel Xeon), summing to 60 min.", "r²SCAN+rVV10 single point with band energies (24 atoms, 25 k-points, bands at 1 k-point): 45 s on 4 vCPUs (Intel Xeon).", "HSE06 single point (24 atoms, 25 k-points): 70 s on 32 vCPUs (Intel Xeon).", "HSE06 single point, 5 runs (cell with vacuum): from 4.0 min (72 atoms, 2 k-points) to 12 min (72 atoms, 3 k-points) on 16 vCPUs (Intel Xeon), summing to 32 min.", "Together these used 65 vCPU-hours and 11 s of an H100.", "These runs were for 5 cuts of its faces together."]}}